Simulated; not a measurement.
{"formula": "Sr2GaO3Cl", "space_group": "P4/nmm", "property": "refractive index and optical absorption", "method": {"name": "r²SCAN by independent particles, moved to HSE06's gap, without excitons, local fields, phonons or spin–orbit coupling", "program": "dft", "known_error": "In our tests on 54 crystals with direct gaps over 1.2 eV, it missed the refractive index measured below the gap by 3% on average, while Abbe numbers were about a quarter too high, and absorption near the edge was often only half the measured."}, "notes": ["The remaining notes are on the crystal's structure and ground state.", "The gap in r²SCAN is typically 20 to 30% too narrow, by our tests."], "values": {"refractive_index_at_long_wavelengths": 1.85, "electronic_permittivity": 3.41, "refractive_index_at_589_nm": 1.88, "refractive_index_at_589_nm_by_polarisation": {"across c": 1.88, "along c": 1.87}, "birefringence_at_long_wavelengths": 0.012, "birefringence_at_589_nm": 0.015, "abbe_number": 42, "onset_of_direct_absorption_at_1_per_μm_eV": 4.75, "onset_above_band_gap_eV": 0.6, "onset_of_direct_absorption_at_10_per_μm_eV": 5.12, "direct_absorption_at_589_nm_per_μm": 0, "efficiency_of_an_ideal_solar_cell_0.5_μm_thick_by_direct_absorption_percent": 0.0}, "structure": {"origin_choice": 2, "cell": {"a": 3.881, "c": 14.55}, "sites": [["Sr", "2c", 0.25, 0.25, 0.0938], ["Sr", "2c", 0.25, 0.25, 0.3413], ["Ga", "2c", 0.25, 0.25, 0.7968], ["O", "2c", 0.25, 0.25, 0.9254], ["O", "4f", 0.75, 0.25, 0.2283], ["Cl", "2c", 0.25, 0.25, 0.5775]], "relaxed_in": "r²SCAN", "starting_structure": "a calculated one, made by putting other elements into a structure from the Materials Project or the Crystallography Open Database and relaxing it with the learned potential PET-OMat"}, "ground_state": {"method": "r²SCAN", "program": "dft", "energy_above_hull_meV_per_atom": 0, "magnetic_order": "none"}, "notes_on_the_results": {"notes": ["Every transition is moved up by 1.00 eV, which makes the least direct gap 4.74 eV, as in HSE06. The band gap in HSE06 is 4.15 eV, and without phonons nothing is absorbed between the two.", "The transition across r²SCAN's least direct gap, at Γ, is allowed: its Kane energy 2|p|²/m is 4.54 eV, as a mean over polarisations (6.8 across c and 0.00 along c). That is summed over the 4 transitions within about 0.03 eV of the lowest.", "Some polarisation reaches 1 per μm at 4.74 eV, and at 4.97 eV all of them do, a spread of 0.22 eV. By axis, it is first reached at 4.74 eV across c and 4.97 eV along c.", "Up to 12 eV, the mean ε₂, smoothed by 0.1 eV, has peaks of 0.81 at 5.2 eV, 5.1 at 9.3 eV and 5.1 at 9.9 eV.", "The onsets share the error of HSE06's gap. In our tests on crystals other than halides to which it gave 4 to 6 eV, HSE06 missed 14 measured band gaps by 0.4 eV on average, nearly always too narrow, and 28 edges of absorption by as much, either way."]}, "run_times": {"this_property": ["HSE06 single point with band energies (14 atoms, 36 k-points, bands at 2 k-points): 14 s on 16 vCPUs (AMD EPYC).", "r²SCAN single point with independent-particle optics (14 atoms, 72 k-points, 36-point k-mesh for the optics, 124 bands, k·p interpolation between the k-points): 33 s on 4 vCPUs (AMD EPYC).", "r²SCAN single point with independent-particle optics (14 atoms, 72 k-points, 1 k-point for the optics, 46 empty bands): 11 s on 4 vCPUs (AMD EPYC).", "Together these used 6.7 vCPU-minutes."]}}